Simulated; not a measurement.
{"formula": "Sr2Rh12Ge7", "space_group": "P-6", "property": "Bader charges", "method": {"name": "r²SCAN, with Bader's analysis of the density", "program": "our DFT code", "known_error": "In our tests on over 100 crystals, our DFT code's and VASP's mean charges of an element differed by 0.01 e in the median, and by about 0.3 e at most, in perchlorates, where our DFT code's match a calculation with all the electrons."}, "notes": ["Sites are numbered by element in the order of the structure's list, and are given only where an element's atoms differ by 0.05 e or more.", "A Bader charge is not an oxidation state: in a salt it's usually smaller, and in an alloy it also counts how the atoms share the space.", "Our own script averages the atoms' charges, and gives any maximum of the density on a bond between two like atoms of a non-metal or metalloid to those atoms.", "Electrons between the atoms, as in an electride, count as an atom's unless the density has a maximum there."], "structure": {"cell": {"a": 9.898, "c": 3.954}, "sites": [["Sr", "1a", 0, 0, 0], ["Sr", "1d", "1/3", "2/3", 0.5], ["Rh", "3j", 0.1064, 0.3926, 0], ["Rh", "3j", 0.3915, 0.2098, 0], ["Rh", "3k", 0.0492, 0.7684, 0.5], ["Rh", "3k", 0.5443, 0.1099, 0.5], ["Ge", "1e", "2/3", "1/3", 0], ["Ge", "3j", 0.0644, 0.618, 0], ["Ge", "3k", 0.2695, 0.0414, 0.5]], "relaxed_in": "r²SCAN", "starting_structure": "a calculated one from the Alexandria database"}, "values": {"mean_charges_e": {"Sr": 1.37, "Rh": -0.4, "Ge": 0.29}, "charges_of_unlike_sites_e": {"Rh1": -0.49, "Rh2": -0.44, "Rh3": -0.47, "Rh4": -0.2, "Ge1": 0.44, "Ge2": 0.27, "Ge3": 0.27}, "mean_basin_volumes_Å3": {"Sr": 16.4, "Rh": 17.2, "Ge": 13.8}}, "ground_state": {"method": "r²SCAN", "program": "our DFT code", "energy_above_hull_meV_per_atom": 0, "magnetic_order": "none"}, "run_times": {"this_property": ["Our DFT code, r²SCAN single point with Bader charges (21 atoms, 325 k-points): 21 s on 16 vCPUs (AMD EPYC)."]}}